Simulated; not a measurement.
{"formula": "Rb2RhNp3O12", "space_group": "P-1", "property": "refractive index and optical absorption", "method": {"name": "r²SCAN by independent particles, moved to HSE06's gap, without excitons, local fields, phonons or spin–orbit coupling", "program": "dft", "known_error": "In our test on PbTe, whose gap spin–orbit coupling nearly closes, this method falsely made it a solar cell of 28% efficiency."}, "notes": ["Spin–orbit coupling, which is left out, splits a partly filled f shell, and may change the gap and this spectrum markedly.", "The onsets share the error of HSE06's gap. We have no test on such magnets, and in our tests on four magnetic dioxides of actinides HSE06 missed the measured gap by 0.3 eV on average.", "Coordinates of k are in the reciprocal axes of the conventional cell.", "The remaining notes are on the crystal's structure and ground state.", "A partly filled 5f shell has several states in r²SCAN, and a calculation can end in one that is up to 0.1 eV per atom above the lowest, with another gap and another ranking of the magnetic orders. An order of the 5f electrons can distort a crystal far more here than it really does: in our tests it strained a cubic one by 3.5%.", "The ground state's moments on neptunium are the spins alone, without the orbital moments that spin–orbit coupling brings. The real moments on neptunium, and their order, may be quite different, or they may vanish.", "r²SCAN puts the filled 5f levels of neptunium too high and the empty ones too low, so the real gap may be much wider than r²SCAN's, as it was by 1.5 to 2 eV in our tests of three dioxides.", "With spin–orbit coupling a gap in r²SCAN is usually too narrow, so it needn't be nearer the real one than the gap without.", "The magnetic orders were compared without spin–orbit coupling, which is strong on Rh, and can change which is lowest.", "r²SCAN can choose the wrong magnetic order, or give one to a crystal that really has none."], "caution": "Some of these results are doubtful; see the notes after them.", "structure": {"cell": {"a": 7.431, "b": 7.435, "c": 7.448, "alpha": 63.24, "beta": 63.24, "gamma": 63.45}, "sites": [["Rb", "2i", 0.383, 0.3497, 0.3645], ["Rh", "1a", 0, 0, 0], ["Np", "1b", 0, 0, 0.5], ["Np", "1c", 0, 0.5, 0], ["Np", "1d", 0.5, 0, 0], ["O", "2i", 0.0561, 0.6962, 0.0667], ["O", "2i", 0.0586, 0.6947, 0.6569], ["O", "2i", 0.0753, 0.0476, 0.702], ["O", "2i", 0.3059, 0.3406, 0.9378], ["O", "2i", 0.3071, 0.9301, 0.9508], ["O", "2i", 0.3347, 0.9437, 0.3124]], "relaxed_in": "r²SCAN", "starting_structure": "a calculated one from the Alexandria database"}, "values": {"refractive_index_at_long_wavelengths": 2.27, "electronic_permittivity": 5.15, "refractive_index_at_589_nm": 2.22, "refractive_index_at_589_nm_by_polarisation": {"at 42° from b": 2.19, "at 24° from c": 2.23, "at 49° from a": 2.25}, "birefringence_at_long_wavelengths": 0.281, "birefringence_at_589_nm": 0.057, "abbe_number": null, "onset_of_direct_absorption_at_1_per_μm_eV": 1.53, "onset_above_band_gap_eV": 0.11, "onset_of_direct_absorption_at_10_per_μm_eV": 2.78, "direct_absorption_at_589_nm_per_μm": 0.45, "efficiency_of_an_ideal_solar_cell_0.5_μm_thick_by_direct_absorption_percent": 22.8}, "ground_state": {"method": "r²SCAN", "program": "dft", "energy_above_hull_meV_per_atom": 67, "magnetic_order": "ferrimagnetic"}, "notes_on_the_results": {"notes": ["Spin–orbit coupling takes much of r²SCAN's gap, so this spectrum, which lacks it, may be far from the real one.", "Every transition is moved up by 1.27 eV, which makes the least direct gap 1.53 eV, as in HSE06. The band gap in HSE06 is 1.42 eV, and without phonons nothing is absorbed between the two.", "The transition across r²SCAN's least direct gap, at the zone-boundary point k = (0.5, 0, 0.5), is forbidden or nearly so: its Kane energy 2|p|²/m is under 0.01 eV. No transition at that point up to 3.0 eV higher has a mean Kane energy of 1 eV.", "The polarisations' onsets lie close together: their spread, from where one reaches 1 per μm to where all do, is 0.06 eV.", "Up to 9 eV, the mean ε₂, smoothed by 0.1 eV, has peaks of 1.7 at 1.7 eV, 2.2 at 2.9 eV, 4.4 at 4.6 eV and 4.7 at 7.2 eV.", "Light of 589 nm lies above the direct gap, so the index there is the real part of a complex one, which we haven't tested and which can change fast with the wavelength. The mean index rises by 0.4257 from 656 to 486 nm, for an Abbe number of 2.9, which doesn't count, since the crystal absorbs at or near those wavelengths.", "Sunlight (AM1.5G) offers 31.9 mA/cm² above the band gap of 1.42 eV, of which a film 500 nm thick on a mirror, with no reflection at its front, absorbs 22.2 by direct transitions. With only the radiative loss of a perfect absorber with that gap, a film's efficiency would be 22.8%. That is as uncertain as the absorption near the edge.", "The shift exceeds the gap that it corrects, so the strength of the absorption near the edge is uncertain. Where that absorption is strong, the index is uncertain too, even at long wavelengths. In a magnet one shift for all transitions is crude, and those within an ion's own shell, which colour many such crystals, are missing. With Np, spin–orbit coupling could lower the edge by anything from almost nothing to about 1.2 eV, and no value from this spectrum is corrected for that. If p, d or f levels of Np form a band edge, spin–orbit coupling mixes them, which can brighten a weak or forbidden transition, though not one that parity forbids. r²SCAN misplaces the f levels of Np, so the transitions from or to them are unreliable.", "HSE06 can hold up moments and open a false gap in a compound of a 4d or 5d metal that is really a metal, as many ruthenates and molybdates are.", "The remaining notes are on the crystal's structure and ground state.", "The crystal's relaxation began in space group R-3m with 18 atoms in the primitive cell, and didn't keep that symmetry.", "Against the structure on which the magnetic orders were first compared, the lowest one's relaxation shifts atoms by up to 0.15 Å."]}, "run_times": {"this_property": ["HSE06 single point with band energies, 2 runs (18 atoms, 3×3×3 k-mesh, bands at 9 k-points, spin-polarised): 8.7 to 14 min each on 16 vCPUs (Intel Xeon).", "PBEsol+U single point, 2 runs (18 atoms, 12 k-points, spin-polarised): 36 to 60 s each on 4 vCPUs (Intel Xeon).", "PBEsol+U search for the lowest filling of the orbitals (18 atoms, 12 k-points, spin-polarised, light settings): 2.6 min on 4 vCPUs (Intel Xeon).", "r²SCAN single point with independent-particle optics, 2 runs (18 atoms, 336 k-points, spin-polarised): 4.9 min (1 k-point for the optics, 63 empty bands) and 21 min (104 empty bands, k·p interpolation between the k-points) on 16 vCPUs (Intel Xeon).", "Together these used 13 vCPU-hours."]}}